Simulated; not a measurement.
{"formula": "Tl3BS3", "space_group": "P2_1/m", "property": "spin–orbit splittings at the band edges", "method": {"name": "r²SCAN with spin–orbit coupling", "program": "dft", "known_error": "In our tests on 11 semiconductors with no atom heavier than tellurium, r²SCAN's split-off energies were typically 5% under the measured ones (in Carrier and Wei, arXiv:cond-mat/0403409), while its gaps are usually too narrow, and its spin splittings have had only one test against measurement (Sakano et al., arXiv:1205.3005)."}, "notes": ["The bands, and so the gap, were made self-consistent with spin–orbit coupling, with no atom moved.", "The crystal has an inversion, which with time reversal keeps every level twofold, so no band's spins are split.", "Coordinates of k are in the reciprocal axes of the conventional cell.", "The remaining notes are on the crystal's structure and ground state.", "The gap in r²SCAN is typically 20 to 30% too narrow, by our tests.", "With spin–orbit coupling a gap in r²SCAN is usually too narrow, so it needn't be nearer the real one than the gap without."], "structure": {"cell": {"a": 5.581, "b": 9.807, "c": 6.716, "beta": 97.71}, "sites": [["Tl", "2e", 0.1675, 0.25, 0.0168], ["Tl", "4f", 0.2772, 0.5517, 0.6728], ["B", "2e", 0.6102, 0.25, 0.7393], ["S", "2e", 0.3252, 0.25, 0.5713], ["S", "4f", 0.2497, 0.5881, 0.178]], "relaxed_in": "r²SCAN", "starting_structure": "a measured one from the Crystallography Open Database"}, "values": {"r²SCAN_gap_without_the_coupling_eV": 1.51, "r²SCAN_gap_with_the_coupling_eV": 1.38, "valence_top_at": "near k = (0.15, 0, −0.42)", "conduction_bottom_at": "near k = (0.43, 0, 0.35)", "valence_spin_splitting_meV": 0, "valence_spin_splitting_coefficient_α_eV_Å": 0, "conduction_spin_splitting_meV": 0, "conduction_spin_splitting_coefficient_α_eV_Å": 0}, "ground_state": {"method": "r²SCAN", "program": "dft", "energy_above_hull_meV_per_atom": 0, "magnetic_order": "none"}, "notes_on_the_results": {"notes": ["Without the coupling, neither edge is a threefold level that lies clear of the other bands, so no split-off energy is given."]}, "run_times": {"this_property": ["r²SCAN+SOC single point with band energies (14 atoms, 36 k-points, with a search for the band edges over many further k-points): 18 s on 16 vCPUs (AMD EPYC)."]}}